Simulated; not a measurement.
{"formula": "RbTlSiSeS2", "space_group": "C2/m", "property": "orbital make-up of the electronic states", "method": {"name": "r²SCAN+rVV10, with Löwdin's projections of the states", "program": "our DFT code", "known_error": "In our tests on 61 crystals, our DFT code and VASP agreed within 0.05 eV on a centre and 1 point on a share nine times in ten, but another choice of orbitals often changes a share by 10 to 60% of itself, and typically moves a centre by 0.1 eV, or by 0.3 for an early metal's d and 0.7 for a metal's p."}, "notes": ["Our DFT code projects the states on free atoms' orbitals, made orthogonal by Löwdin's method, and our own script averages over energy, so counts and shares are approximate.", "A shell's centre is the mean energy of the middle 80% of its filled states, over all its element's atoms, and its marks are the means around their 10% and 90% points. Its count includes its share of the bonds, so a formally empty shell has one too.", "Energies are from the valence-band top, and states are counted down to −17 eV. A shell may have gaps between its marks, so its centre is a mean and needn't be a level. Weight in a distant band can pull a mark far out, and the centre too.", "The shares of the highest filled and the lowest empty state are means over any states that are degenerate with them. Those within 0.3 eV can differ, since a flatter band nearby can outweigh that state.", "The rest of the states lies in shells that aren't named, such as most elements' outer s, or in no orbital, as between the atoms. Most metals' empty p shells aren't projected on, so their neighbours' counts and shares take in part of that weight.", "These states are calculated without spin–orbit coupling, which would split Rb 4p, Se 4p and Tl 6p.", "The remaining notes are on the crystal's structure and ground state.", "The gap in r²SCAN+rVV10 is typically 20 to 30% too narrow, by our tests."], "structure": {"cell": {"a": 13.043, "b": 6.77, "c": 9.552, "beta": 125.22}, "sites": [["Rb", "4i", 0.2157, 0, 0.8344], ["Tl", "4i", 0.4021, 0, 0.6079], ["Si", "4i", 0.1128, 0, 0.1783], ["Se", "4i", 0.1071, 0, 0.4071], ["S", "4g", 0, 0.2387, 0], ["S", "4i", 0.2934, 0, 0.2365]], "relaxed_in": "r²SCAN+rVV10", "starting_structure": "a calculated one from the Open Quantum Materials Database"}, "values": {"filled_shells": {"Rb 4p": {"electrons_per_atom": 6.0, "centre_eV": -10.5, "lower_mark_eV": -10.6, "upper_mark_eV": -10.4}, "Tl 6s": {"electrons_per_atom": 1.9, "centre_eV": -3.98, "lower_mark_eV": -5.5, "upper_mark_eV": -0.5}, "Tl 6p": {"electrons_per_atom": 1.0, "centre_eV": null, "lower_mark_eV": null, "upper_mark_eV": -0.7}, "Si 3p": {"electrons_per_atom": 2.2, "centre_eV": null, "lower_mark_eV": null, "upper_mark_eV": -2.8}, "Se 4p": {"electrons_per_atom": 4.7, "centre_eV": -1.69, "lower_mark_eV": -4.8, "upper_mark_eV": -0.4}, "S 3p": {"electrons_per_atom": 4.7, "centre_eV": -2.53, "lower_mark_eV": -5.9, "upper_mark_eV": -0.9}}, "shares_within_0.3_eV_of_the_valence_band_top_percent": {"Se 4p": 61, "Tl 6s": 20, "S 3p": 11, "Tl 6p": 4, "Si 3p": 1, "the rest": 3}, "shares_within_0.3_eV_of_the_conduction_band_bottom_percent": {"Tl 6p": 35, "S 3p": 17, "Si 3p": 8, "Se 4p": 6, "Tl 6s": 1, "the rest": 34}, "shares_of_the_highest_filled_state_percent": {"Se 4p": 52, "Tl 6s": 25, "S 3p": 15, "Tl 6p": 4, "Si 3p": 1, "the rest": 3}, "shares_of_the_lowest_empty_state_percent": {"Tl 6p": 34, "S 3p": 17, "Se 4p": 8, "Si 3p": 7, "the rest": 34}}, "ground_state": {"method": "r²SCAN+rVV10", "program": "our DFT code", "energy_above_hull_meV_per_atom": 2, "magnetic_order": "none"}, "notes_on_the_results": {"notes": ["Part of Tl 6p lies far down, among the s bands, which pull its lower mark down to −12.7 eV, and can pull its centre too, which comes out at −3.49 eV, so neither is given as a value.", "Part of Si 3p lies far down, among the s bands, which pull its lower mark down to −13.0 eV, and can pull its centre too, which comes out at −6.63 eV, so neither is given as a value.", "The highest energy at which Rb 4p holds most of the states is −10.51 eV, with no empty range between that and the next filled states.", "The remaining notes are on the crystal's structure and ground state.", "The crystal's relaxation began in space group P-1 with 12 atoms in the primitive cell, and ended within 0.03 Å of the higher symmetry of space group C2/m."]}, "run_times": {"this_property": ["Our DFT code, r²SCAN+rVV10 single point with density of states (12 atoms, 80 k-points, 630-point k-mesh for the density of states): 24 s on 16 vCPUs (AMD EPYC)."]}}